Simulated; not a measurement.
{"formula": "Hf2CoPt9", "space_group": "P4/mmm", "property": "Bader charges", "method": {"name": "r²SCAN, with Bader's analysis of the density", "program": "our DFT code", "known_error": "In our tests on over 100 crystals, our DFT code's and VASP's mean charges of an element differed by 0.01 e in the median, and by about 0.3 e at most, in perchlorates, where our DFT code's match a calculation with all the electrons."}, "notes": ["Sites are numbered by element in the order of the structure's list, and are given only where an element's atoms differ by 0.05 e or more.", "A Bader charge is not an oxidation state: in a salt it's usually smaller, and in an alloy it also counts how the atoms share the space.", "Our own script averages the atoms' charges, and gives any maximum of the density on a bond between two like atoms of a non-metal or metalloid to those atoms.", "Electrons between the atoms, as in an electride, count as an atom's unless the density has a maximum there.", "The values leave out spin–orbit coupling.", "The remaining notes are on the crystal's structure and ground state.", "r²SCAN puts the magnetic metals Cr, Fe and Co too low in energy beside many of their compounds, so one that has been made can seem unstable, most of all where that element is among its competing phases.", "r²SCAN can give a metal moments that are too large, or that the real one lacks, and can choose the wrong order."], "caution": "The crystal's structure or ground state is in some doubt; see the notes after the results.", "values": {"mean_charges_e": {"Hf": 2.0, "Co": 0.78, "Pt": -0.53}, "charges_of_unlike_sites_e": {"Pt1": -0.31, "Pt2": -0.62, "Pt3": -0.64, "Pt4": -0.48}, "mean_basin_volumes_Å3": {"Hf": 11.2, "Co": 10.2, "Pt": 17.2}}, "structure": {"cell": {"a": 3.972, "c": 11.854}, "sites": [["Hf", "2g", 0, 0, 0.3264], ["Co", "1a", 0, 0, 0], ["Pt", "1c", 0.5, 0.5, 0], ["Pt", "2e", 0, 0.5, 0.5], ["Pt", "2h", 0.5, 0.5, 0.3314], ["Pt", "4i", 0, 0.5, 0.1618]], "relaxed_in": "r²SCAN", "starting_structure": "a calculated one from the Alexandria database"}, "ground_state": {"method": "r²SCAN", "program": "our DFT code", "energy_above_hull_meV_per_atom": 3, "magnetic_order": "antiferromagnetic"}, "notes_on_the_results": {"notes": ["The remaining notes are on the crystal's structure and ground state.", "In its magnetic order, a distortion shifts atoms by up to 0.02 Å, which is averaged out in the structure that is given."]}, "run_times": {"this_property": ["Our DFT code, r²SCAN single point with Bader charges (24 atoms, 270 k-points, spin-polarised): 2.5 min on 16 vCPUs (Intel Xeon)."]}}